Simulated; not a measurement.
{"material": "ZrGa₂ on GaN(0001)", "family": "contacts to nitride semiconductors", "design": {"semiconductor": "GaN", "face": "(0001)", "contact": "ZrGa2"}, "name": "ZrGa₂ on GaN(0001)", "semiconductor": "GaN", "semiconductor_face": "(0001)", "contact": "ZrGa2", "contact_structure": "relaxed from COD 1522709", "contact_space_group": "Cmmm", "spin": "none, so any magnetic order is left out", "terminating_element": null, "segregated_element": null, "method": "Periodic cells of alternating semiconductor and contact, each with two interfaces and its own orientation of the contact, which takes the strain. The learned potential PET-MAD chose each cell's endings and arrangement. Our DFT code then relaxed all but the semiconductor's middle in r²SCAN (PAW, 480 eV). A barrier joins r²SCAN's Fermi level to the bulk's HSE06 band edges through the electrostatic potential in that middle, with spin–orbit coupling in the valence edge. It is the named face's, and the interface energy is the mean of that face's and the opposite one's. The interface energy is against the bulk semiconductor and the strained contact, whose strain energy is the learned potential's, at the chemical potentials given, which are in the middle of any range that is left free, and against the pure element for any added atoms. That with no reservoir has each cell at the potentials that favour it least, of those that the two crystals allow. A relaxation has settled once its forces are under 0.12 eV/Å and the next step promises under 0.03 eV, or once they are under 0.35 eV/Å and two steps have gained under 0.03 eV.", "check_against_measurements": {"summary": "This method failed its comparison with measurements on such contacts. Against published electron barriers of 13 contacts on GaN and AlN, it was 1.16 eV off (root mean square), though studies of n-type and p-type layers differ by more than that among themselves. Within one study, the difference between two contacts was 1.00 eV off, which is worse than the 0.42 eV of predicting none. AlGaN₂, BN, most compounds and interface energies are unchecked. That comparison came before the search was made to favour stoichiometric faces, and a rerun of most of its cases was still worse than predicting none. The calculated gaps of GaN and AlN are 3.15 and 5.61 eV, against a measured 3.43 (Liu et al., MRS Proceedings) and 6.02 (Physical Review B 82, 075208, 2010). So these values are this method's, and aren't known to be a real contact's.", "properties": {}}, "notes": ["with one cell, the barrier is that of the arrangement found, and another search could give a different one", "on this polar face the barrier is rough, as the potential's slope in the semiconductor's middle is followed in a straight line to the face", "every interface is clean and at 0 K; the search lets the outer 3 to 4 Å of each crystal mix, which for a reactive metal can take up most or all of the contact, as that may be only 11 Å thick", "the search is short and can miss the lowest arrangement, and the barriers have no image lowering or band bending", "the k-mesh is shifted to leave out the zone's centre, so states at a band's very edge aren't sampled; a negative barrier means that the Fermi level lies in the band, and its size is rough", "VASP supplied the band edges' small steps from the k-mesh to the true extrema, and the spin–orbit shift", "in choosing the cells, any more or less N than a stoichiometric face has was priced at whichever end of the semiconductor's range of chemical potentials favours it least", "the search could add or remove outer atoms, so the element that meets the contact needn't be the one that usually ends this face"], "electron_barrier_eV": 0.68, "hole_barrier_eV": 2.47, "hse06_band_gap_eV": 3.15, "interface_energy_J_per_m2": 0.37, "interface_energy_with_no_reservoir_J_per_m2": 1.32, "values_are": "means over the cells", "cells_without_a_result": 0, "barrier_standard_error_eV": 0.27, "barrier_standard_error_is": "from the 0.27 eV by which such a contact's cells usually scatter", "chemical_potentials_against_the_elements_eV": {"Ga": -0.46, "N": -0.84, "Zr": -0.93}, "cells": [{"contact_face": "(001)", "contact_strains_percent": [-3.1, -5.8], "area_angstrom2": 70.4, "formula": "Ga99N71Zr23", "electron_barrier_eV": 0.68, "hole_barrier_eV": 2.47, "interface_energy_J_per_m2": 0.37, "rough_electron_barrier_at_the_opposite_face_eV": 0.67, "k_mesh": [4, 2, 1], "largest_force_eV_per_angstrom": 0.066, "relaxation_settled": true, "thickest_mixed_layer_angstrom": 0.0, "contact_atoms": 59, "contact_atoms_over_3.6_angstrom_from_the_semiconductors": 38, "structure_from_the_learned_potential": {"lattice_angstrom": [[-6.377, 0.0, 0.0], [3.188, -11.045, 0.0], [2.01, 1.952, 36.479]], "species": ["Ga", "Ga", "Ga", "Ga", "Ga", "Ga", "Ga", "Ga", "Ga", "Ga", "Zr", "Zr", "Zr", "Zr", "Zr", "N", "N", "N", "N", "N", "N", "N", "N", "Ga", "Ga", "Ga", "Ga", "Ga", "Ga", "Ga", "N", "N", "N", "N", "N", "N", "N", "N", "Ga", "Ga", "Ga", "Ga", "Ga", "Ga", "Ga", "Ga", "N", "N", "N", "N", "N", "N", "N", "N", "Ga", "Ga", "Ga", "Ga", "Ga", "Ga", "Ga", "Ga", "N", "N", "N", "N", "N", "N", "N", "N", "Ga", "Ga", "Ga", "Ga", "Ga", "Ga", "Ga", "Ga", "N", "N", "N", "N", "N", "N", "N", "N", "Ga", "Ga", "Ga", "Ga", "Ga", "Ga", "Ga", "Ga", "N", "N", "N", "N", "N", "N", "N", "N", "Ga", "Ga", "Ga", "Ga", "Ga", "Ga", "Ga", "Ga", "N", "N", "N", "N", "N", "N", "N", "N", "Ga", "Ga", "Ga", "Ga", "Ga", "Ga", "Ga", "Ga", "Ga", "N", "N", "N", "N", "N", "N", "N", "Ga", "Ga", "Ga", "Ga", "Ga", "Ga", "N", "Ga", "N", "N", "N", "N", "N", "N", "N", "Zr", "Ga", "Ga", "Zr", "Zr", "Zr", "Zr", "Zr", "Ga", "Ga", "Ga", "Ga", "Ga", "Ga", "Ga", "Ga", "Ga", "Zr", "Zr", "Zr", "Ga", "Ga", "Ga", "Zr", "Zr", "Zr", "Ga", "Ga", "Ga", "Ga", "Ga", "Ga", "Ga", "Ga", "Ga", "Zr", "Zr", "Zr", "Ga", "Ga", "Ga", "Zr", "Zr", "Zr"], "cartesian_positions_angstrom": [[-2.58, -3.495, -14.576], [0.057, -4.608, -14.598], [-3.732, -5.874, -14.558], [-2.512, -9.489, -14.43], [-0.331, -10.83, -14.383], [-4.805, -2.178, -14.471], [-0.896, -1.379, -14.395], [-1.336, -7.068, -14.419], [1.028, -8.32, -14.258], [2.721, -10.796, -12.552], [-1.588, -4.837, -12.426], [-3.331, -7.669, -12.393], [-4.722, -4.335, -12.42], [-2.873, -1.689, -12.372], [0.004, -9.245, -11.526], [-1.754, -8.234, -10.883], [-3.195, -5.528, -10.876], [-3.163, -0.184, -10.806], [-0.01, -5.412, -10.826], [1.676, -8.22, -10.773], [-1.629, -2.792, -10.79], [-4.694, -2.806, -10.778], [0.001, -0.004, -10.648], [-4.787, -0.936, -10.053], [1.526, -6.432, -10.056], [-1.545, -6.511, -10.041], [-0.005, -3.591, -10.031], [-3.177, -9.234, -9.949], [-1.558, -0.911, -9.949], [-3.154, -3.697, -9.944], [1.59, -6.425, -8.148], [-1.587, -6.438, -8.145], [-4.779, -0.932, -8.125], [0.005, -3.658, -8.119], [-3.185, -9.194, -8.065], [-1.592, -0.932, -8.062], [-3.177, -3.7, -8.062], [-0.003, -9.203, -8.103], [1.538, -8.31, -7.483], [-0.008, -10.98, -7.477], [-1.537, -8.316, -7.465], [0.003, -5.511, -7.464], [-3.173, -11.042, -7.43], [-3.188, -5.555, -7.447], [-4.776, -2.746, -7.435], [-1.586, -2.758, -7.412], [-1.597, -8.273, -5.512], [-3.188, -5.528, -5.52], [-4.781, -2.763, -5.509], [1.598, -8.274, -5.52], [0.0, -5.519, -5.531], [-1.59, -2.766, -5.495], [-0.001, -11.054, -5.515], [0.005, -0.001, -5.504], [-3.188, -9.19, -4.869], [1.594, -6.452, -4.864], [0.005, -3.685, -4.855], [0.002, -9.203, -4.876], [-1.591, -6.449, -4.862], [-3.188, -3.688, -4.858], [-4.774, -0.914, -4.857], [-1.598, -0.912, -4.86], [-3.188, -9.204, -2.917], [1.594, -6.443, -2.917], [0.0, -3.682, -2.917], [0.0, -9.204, -2.917], [-1.594, -6.443, -2.917], [-3.188, -3.682, -2.917], [-4.783, -0.92, -2.917], [-1.594, -0.92, -2.917], [-1.594, -8.284, -2.277], [-3.188, -5.522, -2.277], [-4.783, -2.761, -2.277], [1.594, -8.284, -2.277], [0.0, -5.522, -2.277], [-1.594, -2.761, -2.277], [0.0, -11.045, -2.277], [0.0, 0.0, -2.277], [-1.594, -8.284, -0.32], [-3.188, -5.522, -0.32], [-4.783, -2.761, -0.32], [1.594, -8.284, -0.32], [0.0, -5.522, -0.32], [-1.594, -2.761, -0.32], [0.0, -11.045, -0.32], [0.0, 0.0, -0.32], [-3.188, -9.204, 0.32], [1.594, -6.443, 0.32], [0.0, -3.682, 0.32], [0.0, -9.204, 0.32], [-1.594, -6.443, 0.32], [-3.188, -3.682, 0.32], [-4.783, -0.92, 0.32], [-1.594, -0.92, 0.32], [-3.188, -9.204, 2.277], [1.594, -6.443, 2.277], [0.0, -3.682, 2.277], [0.0, -9.204, 2.277], [-1.594, -6.443, 2.277], [-3.188, -3.682, 2.277], [-4.783, -0.92, 2.277], [-1.594, -0.92, 2.277], [-1.594, -8.284, 2.917], [-3.188, -5.522, 2.917], [-4.783, -2.761, 2.917], [1.594, -8.284, 2.917], [0.0, -5.522, 2.917], [-1.594, -2.761, 2.917], [0.0, -11.045, 2.917], [0.0, 0.0, 2.917], [-1.595, -8.276, 4.882], [-3.193, -5.525, 4.899], [-4.78, -2.769, 4.874], [1.586, -8.281, 4.881], [0.001, -5.526, 4.884], [-1.593, -2.767, 4.894], [-0.006, -11.043, 4.88], [0.001, 0.005, 4.88], [-3.192, -9.191, 5.489], [1.586, -6.448, 5.517], [0.013, -3.688, 5.496], [-0.007, -9.2, 5.5], [-1.589, -6.438, 5.511], [-3.196, -3.681, 5.509], [-4.786, -0.935, 5.481], [-1.596, -0.915, 5.48], [-4.796, -2.772, 8.207], [-3.196, -9.179, 7.453], [0.025, -3.693, 7.462], [-1.595, -0.91, 7.453], [-4.791, -0.956, 7.438], [-0.019, -9.204, 7.473], [1.576, -6.458, 7.501], [-1.583, -6.433, 7.489], [-3.171, -11.024, 8.007], [-3.214, -0.008, 8.036], [-1.562, -2.759, 8.008], [-3.197, -5.551, 8.064], [-1.604, -8.272, 8.094], [1.575, -8.307, 8.115], [-3.193, -3.685, 7.511], [0.002, -5.511, 8.139], [-3.074, -10.987, 9.956], [-3.281, -0.077, 9.991], [-1.48, -2.721, 9.969], [-1.637, -8.24, 10.059], [-3.226, -5.562, 10.034], [1.564, -8.429, 10.09], [0.031, -5.474, 10.119], [-3.174, -3.634, 10.734], [-4.804, -1.183, 10.553], [-3.15, -9.236, 10.817], [-1.508, -0.847, 10.803], [-0.145, -9.323, 11.092], [-1.576, -6.4, 11.102], [1.601, -6.559, 11.082], [0.105, -3.6, 11.188], [-4.26, -2.859, 13.204], [-2.197, -9.988, 13.196], [-1.792, -4.034, 13.325], [1.725, -8.867, 13.458], [-0.562, -7.625, 13.443], [-3.224, -6.419, 13.435], [-0.524, -1.618, 13.339], [-2.671, -0.169, 13.353], [0.608, -5.253, 13.492], [0.292, -3.262, 15.507], [1.382, -6.977, 15.664], [2.493, -10.679, 15.561], [-3.763, -4.582, 15.59], [-2.677, -8.267, 15.439], [-4.804, -0.898, 14.924], [-2.541, -2.167, 15.541], [-1.437, -5.874, 15.604], [-0.367, -9.58, 15.551], [-4.311, -2.714, 17.637], [-3.172, -6.477, 17.755], [-2.167, -10.026, 17.695], [-0.491, -1.534, 17.674], [0.58, -5.21, 17.713], [1.646, -8.925, 17.723], [-1.709, -3.939, 17.689], [-0.643, -7.625, 17.741], [-2.776, -0.229, 17.687], [0.301, -3.283, 19.782], [1.403, -6.985, 19.862], [2.436, -10.624, 19.859], [-3.754, -4.579, 19.826], [-2.677, -8.261, 20.359], [-4.827, -0.891, 19.625], [-2.506, -2.178, 19.761], [-1.431, -5.883, 19.911], [-0.395, -9.538, 19.88]]}, "structure_relaxed_in_r2scan": {"lattice_angstrom": [[-6.377, 0.0, 0.0], [3.188, -11.045, 0.0], [2.018, 1.92, 36.493]], "species": ["Ga", "Ga", "Ga", "Ga", "Ga", "Ga", "Ga", "Ga", "Ga", "Ga", "Zr", "Zr", "Zr", "Zr", "Zr", "N", "N", "N", "N", "N", "N", "N", "N", "Ga", "Ga", "Ga", "Ga", "Ga", "Ga", "Ga", "N", "N", "N", "N", "N", "N", "N", "N", "Ga", "Ga", "Ga", "Ga", "Ga", "Ga", "Ga", "Ga", "N", "N", "N", "N", "N", "N", "N", "N", "Ga", "Ga", "Ga", "Ga", "Ga", "Ga", "Ga", "Ga", "N", "N", "N", "N", "N", "N", "N", "N", "Ga", "Ga", "Ga", "Ga", "Ga", "Ga", "Ga", "Ga", "N", "N", "N", "N", "N", "N", "N", "N", "Ga", "Ga", "Ga", "Ga", "Ga", "Ga", "Ga", "Ga", "N", "N", "N", "N", "N", "N", "N", "N", "Ga", "Ga", "Ga", "Ga", "Ga", "Ga", "Ga", "Ga", "N", "N", "N", "N", "N", "N", "N", "N", "Ga", "Ga", "Ga", "Ga", "Ga", "Ga", "Ga", "Ga", "Ga", "N", "N", "N", "N", "N", "N", "N", "Ga", "Ga", "Ga", "Ga", "Ga", "Ga", "N", "Ga", "N", "N", "N", "N", "N", "N", "N", "Zr", "Ga", "Ga", "Zr", "Zr", "Zr", "Zr", "Zr", "Ga", "Ga", "Ga", "Ga", "Ga", "Ga", "Ga", "Ga", "Ga", "Zr", "Zr", "Zr", "Ga", "Ga", "Ga", "Zr", "Zr", "Zr", "Ga", "Ga", "Ga", "Ga", "Ga", "Ga", "Ga", "Ga", "Ga", "Zr", "Zr", "Zr", "Ga", "Ga", "Ga", "Zr", "Zr", "Zr"], "cartesian_positions_angstrom": [[-2.548, -3.485, -14.605], [0.076, -4.585, -14.598], [-3.744, -5.852, -14.567], [-2.518, -9.474, -14.448], [-0.346, -10.797, -14.364], [-4.778, -2.157, -14.464], [-0.871, -1.372, -14.429], [-1.338, -7.069, -14.382], [1.001, -8.319, -14.247], [2.741, -10.795, -12.589], [-1.563, -4.838, -12.466], [-3.368, -7.632, -12.431], [-4.692, -4.303, -12.449], [-2.838, -1.675, -12.419], [-0.016, -9.242, -11.518], [-1.763, -8.243, -10.882], [-3.193, -5.527, -10.849], [-3.157, -0.175, -10.807], [-0.013, -5.426, -10.791], [1.663, -8.223, -10.784], [-1.619, -2.784, -10.764], [-4.698, -2.804, -10.76], [-0.001, 0.003, -10.666], [-4.781, -0.93, -10.071], [1.525, -6.432, -10.066], [-1.555, -6.507, -10.058], [-0.0, -3.605, -10.04], [-3.185, -9.228, -9.966], [-1.556, -0.916, -9.964], [-3.149, -3.7, -9.967], [1.588, -6.43, -8.135], [-1.593, -6.444, -8.134], [-4.782, -0.93, -8.122], [0.004, -3.664, -8.104], [-3.193, -9.196, -8.066], [-1.593, -0.929, -8.062], [-3.177, -3.699, -8.059], [-0.009, -9.203, -8.095], [1.535, -8.309, -7.492], [-0.01, -10.984, -7.488], [-1.547, -8.314, -7.475], [-0.001, -5.518, -7.472], [-3.176, -11.041, -7.441], [-3.19, -5.554, -7.454], [-4.776, -2.749, -7.446], [-1.588, -2.759, -7.423], [-1.6, -8.274, -5.504], [-3.189, -5.526, -5.513], [-4.782, -2.761, -5.506], [1.596, -8.274, -5.512], [-0.002, -5.519, -5.524], [-1.591, -2.764, -5.492], [-0.002, -11.054, -5.51], [0.004, 0.0, -5.501], [-3.191, -9.19, -4.874], [1.592, -6.451, -4.87], [0.004, -3.684, -4.863], [-0.0, -9.203, -4.885], [-1.594, -6.449, -4.868], [-3.189, -3.686, -4.865], [-4.776, -0.915, -4.864], [-1.6, -0.912, -4.867], [-3.188, -9.204, -2.917], [1.594, -6.443, -2.917], [0.0, -3.682, -2.917], [0.0, -9.204, -2.917], [-1.594, -6.443, -2.917], [-3.188, -3.682, -2.917], [-4.783, -0.92, -2.917], [-1.594, -0.92, -2.917], [-1.594, -8.284, -2.277], [-3.188, -5.522, -2.277], [-4.783, -2.761, -2.277], [1.594, -8.284, -2.277], [0.0, -5.522, -2.277], [-1.594, -2.761, -2.277], [0.0, -11.045, -2.277], [0.0, 0.0, -2.277], [-1.594, -8.284, -0.32], [-3.188, -5.522, -0.32], [-4.783, -2.761, -0.32], [1.594, -8.284, -0.32], [0.0, -5.522, -0.32], [-1.594, -2.761, -0.32], [0.0, -11.045, -0.32], [0.0, 0.0, -0.32], [-3.188, -9.204, 0.32], [1.594, -6.443, 0.32], [0.0, -3.682, 0.32], [0.0, -9.204, 0.32], [-1.594, -6.443, 0.32], [-3.188, -3.682, 0.32], [-4.783, -0.92, 0.32], [-1.594, -0.92, 0.32], [-3.188, -9.204, 2.277], [1.594, -6.443, 2.277], [0.0, -3.682, 2.277], [0.0, -9.204, 2.277], [-1.594, -6.443, 2.277], [-3.188, -3.682, 2.277], [-4.783, -0.92, 2.277], [-1.594, -0.92, 2.277], [-1.594, -8.284, 2.917], [-3.188, -5.522, 2.917], [-4.783, -2.761, 2.917], [1.594, -8.284, 2.917], [0.0, -5.522, 2.917], [-1.594, -2.761, 2.917], [0.0, -11.045, 2.917], [0.0, 0.0, 2.917], [-1.594, -8.272, 4.871], [-3.192, -5.526, 4.885], [-4.778, -2.768, 4.86], [1.585, -8.28, 4.872], [0.002, -5.523, 4.874], [-1.589, -2.764, 4.875], [-0.006, -11.038, 4.865], [0.002, 0.009, 4.868], [-3.191, -9.186, 5.497], [1.586, -6.446, 5.529], [0.015, -3.686, 5.513], [-0.009, -9.198, 5.512], [-1.588, -6.435, 5.525], [-3.191, -3.68, 5.517], [-4.783, -0.934, 5.488], [-1.598, -0.914, 5.483], [-4.785, -2.769, 8.23], [-3.194, -9.173, 7.447], [0.028, -3.69, 7.463], [-1.6, -0.904, 7.432], [-4.788, -0.948, 7.426], [-0.022, -9.206, 7.471], [1.579, -6.46, 7.498], [-1.58, -6.434, 7.488], [-3.171, -11.025, 8.004], [-3.22, -0.012, 8.061], [-1.558, -2.753, 8.039], [-3.193, -5.54, 8.09], [-1.606, -8.271, 8.128], [1.576, -8.312, 8.134], [-3.179, -3.683, 7.482], [0.006, -5.504, 8.168], [-3.095, -10.983, 9.92], [-3.296, -0.087, 10.008], [-1.492, -2.695, 9.979], [-1.638, -8.215, 10.079], [-3.235, -5.558, 10.041], [1.559, -8.454, 10.094], [0.044, -5.452, 10.126], [-3.142, -3.661, 10.793], [-4.834, -1.138, 10.634], [-3.127, -9.244, 10.839], [-1.496, -0.838, 10.798], [-0.143, -9.307, 11.123], [-1.538, -6.357, 11.155], [1.613, -6.579, 11.105], [0.146, -3.579, 11.265], [-4.258, -2.875, 13.253], [-2.224, -10.104, 13.177], [-1.801, -4.029, 13.317], [1.712, -8.894, 13.421], [-0.557, -7.639, 13.448], [-3.214, -6.411, 13.438], [-0.497, -1.584, 13.36], [-2.702, -0.191, 13.366], [0.591, -5.294, 13.488], [0.289, -3.303, 15.495], [1.385, -7.004, 15.656], [2.459, -10.681, 15.545], [-3.757, -4.597, 15.582], [-2.67, -8.28, 15.42], [-4.806, -0.901, 15.304], [-2.522, -2.185, 15.546], [-1.435, -5.881, 15.613], [-0.343, -9.543, 15.579], [-4.298, -2.757, 17.654], [-3.163, -6.51, 17.758], [-2.171, -10.035, 17.704], [-0.501, -1.561, 17.671], [0.578, -5.224, 17.719], [1.648, -8.936, 17.737], [-1.696, -3.964, 17.713], [-0.616, -7.629, 17.754], [-2.764, -0.256, 17.692], [0.32, -3.325, 19.825], [1.406, -6.995, 19.871], [2.436, -10.657, 19.861], [-3.733, -4.588, 19.818], [-2.676, -8.277, 20.302], [-4.826, -0.917, 19.655], [-2.489, -2.17, 19.792], [-1.42, -5.878, 19.919], [-0.378, -9.538, 19.889]]}}], "notes_on_the_results": {"notes": ["the search could add or remove atoms at the chemical potentials given, as if from a reservoir, and the interface energy includes what that gained; had the two crystals been their only source, with pure elements left over, the same cells would give 1.32 J/m², or less if those elements reacted in turn"]}, "run_times": ["structure search with the learned potential PET-MAD (193 atoms): 1,374 s on 16 vCPUs (AMD EPYC).", "r²SCAN relaxation in our DFT code (193 atoms): 387 s on 16 vCPUs (Intel Xeon).", "r²SCAN single point in our DFT code (193 atoms): 524 s on 16 vCPUs (AMD EPYC)."]}